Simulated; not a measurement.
{"formula": "LaPdPt2Ga2", "space_group": "P-3m1", "property": "plasma frequency and Fermi velocity", "method": {"name": "r²SCAN", "program": "The DFT code and BoltzTraP2 26.3.1", "known_error": "In our tests on 28 metals, its plasma frequencies missed the measured ones by 13% in the median and were mostly too high, most of all in the magnets Fe and FeSn, at 1.7 and 2.6 times the measured."}, "notes": ["BoltzTraP2 interpolated the bands from 572 irreducible k-points. The sums over the Fermi surface are at 300 K, without spin–orbit coupling. The plasma frequency is Drude's, unscreened. All electrons are taken to have one mean free path λ, which isn't calculated. Correlations that make electrons heavier are left out."], "values": {"plasma_frequency_eV": 4.76, "rms_fermi_velocity_1e5_m_per_s": 6.54, "resistivity_times_mean_free_path_1e-16_ohm_m2": 16.2, "lowest_plasma_frequency_eV": 2.88, "highest_plasma_frequency_eV": 5.47, "resistivity_times_mean_free_path_along_best_axis_1e-16_ohm_m2": 12.6, "resistivity_times_mean_free_path_along_worst_axis_1e-16_ohm_m2": 37.3}, "structure": {"cell": {"a": 4.344, "c": 6.888}, "sites": [["La", "1a", 0, 0, 0], ["Pd", "1b", 0, 0, 0.5], ["Pt", "2d", "1/3", "2/3", 0.2875], ["Ga", "2d", "1/3", "2/3", 0.6683]], "relaxed_in": "r²SCAN", "starting_structure": "a calculated one from the Alexandria database"}, "ground_state": {"method": "r²SCAN", "program": "dft", "energy_above_hull_meV_per_atom": 0, "magnetic_order": "none"}, "notes_on_the_results": {"notes": ["The plasma frequency is 5.47 eV in the ab plane and 2.88 along c, with a root mean square of 4.76. On their own k-mesh, these sums have 0.38 states per eV and atom at the Fermi level.", "The resistivity times λ is 12.6 × 10⁻¹⁶ Ω m² in the ab plane and 37.3 along c, with a harmonic mean of 16.2."]}, "run_times": {"this_property": ["r²SCAN single point with band energies, 2 runs (6 atoms, 450 k-points): 13 s (bands at 82 k-points) and 20 s (bands at 238 k-points) on 4 vCPUs (AMD EPYC).", "r²SCAN single point with band energies, 3 runs (6 atoms, 450 k-points): from 10 s (bands at 320 k-points) to 14 s (bands at 572 k-points) on 16 vCPUs (AMD EPYC), summing to 34 s.", "BoltzTraP2, band interpolation and Boltzmann transport, 3 runs (6 atoms, 4 bands): from 9 s (82 irreducible k-points) to 11 s (572 irreducible k-points) on 4 vCPUs (Intel Xeon), summing to 31 s.", "Together these used 13 vCPU-minutes."]}}